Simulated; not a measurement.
{"formula": "Pt12Al3Sb", "space_group": "P4/mmm", "property": "relaxed structure and formation energy", "method": {"name": "r²SCAN", "program": "our DFT code", "known_error": "On alloys and other crystals with few anions or none in our tests, it missed measured formation enthalpies by 0.05 eV per atom and volumes by 1.5% on average. Its competing phases and elements may have used any of our builds. Put on one zero, their energies agreed within 0.13 meV per atom in nine of ten, but about one magnetic run in fifty ended in another state."}, "notes": ["A learned potential took the relaxation's first steps, and DFT finished it. No distortion of lower symmetry was looked for, except any that an order of spins or orbitals brings, so the crystal may be unstable against one.", "The values with spin–orbit coupling rest on a further run, with no atom moved. All the others leave it out. In our tests on six compounds, our DFT code and VASP differed by 0.01 eV per atom on average in the coupling's effect on the formation energy.", "The hull is built from a list of measured and predicted phases of these elements, in the same method. Most of those were relaxed by a learned potential and then loosely by DFT, which in a few left the potential's cell as it was.", "In our tests the cohesive energies of 22 transition metals missed by 0.4 eV per atom on average, and a compound carries its elements' errors in proportion.", "The states at the Fermi level are averaged over about 0.1 eV.", "A label such as Pt1 counts that element's sites, in the structure's order.", "The formation energy is relative to fcc Pt, fcc Al and rhombohedral Sb.", "Our list of phases has no other structure of this formula, so none was compared."], "structure": {"cell": {"a": 3.924, "c": 15.78}, "sites": [["Pt", "1a", 0, 0, 0], ["Pt", "1b", 0, 0, 0.5], ["Pt", "2g", 0, 0, 0.2447], ["Pt", "4i", 0, 0.5, 0.1219], ["Pt", "4i", 0, 0.5, 0.3658], ["Al", "1c", 0.5, 0.5, 0], ["Al", "2h", 0.5, 0.5, 0.24], ["Sb", "1d", 0.5, 0.5, 0.5]], "relaxed_in": "r²SCAN", "before_relaxation": {"source": "a guess, made by putting other elements into a known structure and scaling its cell", "space_group": "P4/mmm", "cell": {"a": 3.958, "c": 15.827}, "sites": [["Pt", "1a", 0, 0, 0], ["Pt", "1b", 0, 0, 0.5], ["Pt", "2g", 0, 0, 0.2462], ["Pt", "4i", 0, 0.5, 0.1226], ["Pt", "4i", 0, 0.5, 0.3679], ["Al", "1c", 0.5, 0.5, 0], ["Al", "2h", 0.5, 0.5, 0.2406], ["Sb", "1d", 0.5, 0.5, 0.5]]}}, "values": {"formation_energy_eV_per_atom": -0.596, "energy_above_hull_meV_per_atom": 23, "cohesive_energy_eV_per_atom": 5.69, "band_gap_eV": 0.0, "states_at_fermi_level_per_eV_per_atom": 0.44, "unenhanced_sommerfeld_coefficient_mJ_per_K2_per_mol_of_atoms": 1.04, "density_g_per_cm3": 17.39, "volume_Å3_per_atom": 15.18, "magnetic_order": "none", "formation_energy_with_spin_orbit_eV_per_atom": -0.568, "band_gap_with_spin_orbit_eV": 0.0, "states_at_fermi_level_with_spin_orbit_per_eV_per_atom": 0.36, "dimensions_of_bonding": 3, "is_polar": false, "nearest_neighbours_Å": {"Pt–Al": 2.71, "Pt–Pt": 2.74, "Pt–Sb": 2.77}, "neighbours": {"Pt1 and Pt3": "8 Pt at 2.74 to 2.76 Å and 4 Al at 2.77 to 2.78 Å [cuboctahedron]", "Pt2": "4 Sb at 2.77 Å and 8 Pt at 2.89 Å [cuboctahedron]", "Pt4": "4 Al (2 at 2.71 and 2 at 2.75 Å) and 8 Pt (2 at 2.75, 2 at 2.76 and 4 at 2.77 Å) [cuboctahedron]", "Pt5": "8 Pt (2 at 2.74, 4 at 2.77 and 2 at 2.89 Å), 2 Al at 2.79 Å and 2 Sb at 2.89 Å [cuboctahedron]", "Al1 and Al2": "12 Pt at 2.71 to 2.79 Å [cuboctahedron]", "Sb": "12 Pt (4 at 2.77 and 8 at 2.89 Å) [cuboctahedron]"}, "shortest_distances_of_other_pairs_Å": {"Al–Al": 3.79, "Sb–Sb": 3.92}, "lowest_mixture_of_other_formulas": [{"formula": "Pt3Al", "space_group": "P4/mbm", "share_of_atoms": 0.45, "formation_energy_eV_per_atom": -0.736, "structure_is_from": "the Materials Project"}, {"formula": "Pt5AlSb", "space_group": "P4/mmm", "share_of_atoms": 0.438, "formation_energy_eV_per_atom": -0.571, "structure_is_by_analogy": true}, {"formula": "Pt8Al", "space_group": "I4/mmm", "share_of_atoms": 0.113, "formation_energy_eV_per_atom": -0.34, "structure_is_from": "OQMD"}], "energy_above_that_mixture_meV_per_atom": 23}, "notes_on_the_results": {"notes": ["No lower state came from starting with parallel or opposed spins."]}, "run_times": {"relaxation_and_ground_state": ["The learned potential PET-MAD, first guess at the structure, which DFT may not use (16 atoms): 10 s on 4 vCPUs (AMD EPYC).", "Our DFT code, r²SCAN single point, 3 runs (16 atoms): from 16 s (32 k-points, spin-polarised) to 20 s (243 k-points, light settings) on 4 vCPUs (Intel Xeon), summing to 52 s.", "Our DFT code, r²SCAN single point, 10 runs: from 8 s to 37 s (both of those: 16 atoms, 243 k-points, spin-polarised, light settings) on 16 vCPUs, summing to 2.9 min.", "Our DFT code, r²SCAN relaxation (16 atoms, 196 k-points, 5 steps): 15 s on 16 vCPUs (Intel Xeon).", "Our DFT code, r²SCAN single point with band energies (16 atoms, 196 k-points, bands at 111 k-points): 18 s on 16 vCPUs (Intel Xeon).", "Our DFT code, r²SCAN single point with density of states (16 atoms, 98 k-points, 784-point k-mesh for the density of states): 13 s on 16 vCPUs (Intel Xeon).", "Our DFT code, r²SCAN+SOC single point with density of states (16 atoms, 98 k-points, 784-point k-mesh for the density of states): 38 s on 16 vCPUs (Intel Xeon).", "Together these used 73 vCPU-minutes."]}}